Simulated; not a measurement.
{"formula": "CaGaB3O7", "space_group": "Cmme", "property": "band gap", "method": {"name": "HSE06, without phonons or spin–orbit coupling, but for the values that name the coupling", "program": "dft"}, "notes": ["Coordinates of k are in the reciprocal axes of the conventional cell."], "structure": {"cell": {"a": 7.968, "b": 11.806, "c": 4.464}, "sites": [["Ca", "4e", 0.25, 0.25, 0], ["Ga", "4c", 0, 0, 0], ["B", "4b", 0.25, 0, 0.5], ["B", "8m", 0, 0.1379, 0.4599], ["O", "4g", 0, 0.25, 0.3296], ["O", "8m", 0, 0.1356, 0.7735], ["O", "16o", 0.1478, 0.0748, 0.3085]], "relaxed_in": "r²SCAN", "starting_structure": "a guess, made by putting other elements into another crystal's structure, and relaxing or resizing it with learned potentials"}, "values": {"band_gap_eV": 6.75, "gap_type": "indirect", "valence_top_at": "zone-boundary point k = (0, 1, 0)", "conduction_bottom_at": "Γ", "least_direct_gap_eV": 6.95, "least_direct_gap_at": "Γ", "band_gap_with_spin_orbit_eV": 6.75}, "ground_state": {"method": "r²SCAN", "program": "dft", "energy_above_hull_meV_per_atom": 4, "band_gap_eV": 5.45, "magnetic_order": "none"}, "notes_on_the_results": {"notes": ["Spin–orbit coupling doesn't change the gap in r²SCAN on this structure, and so is taken not to change HSE06's."], "on_the_method": {"known_error": "In our tests on 19 crystals other than halides to which it gave over 6 eV, HSE06 missed the measured gap, mostly an edge of absorption, by 0.65 eV on average, and was usually too narrow."}}, "run_times": {"this_property": ["HSE06 single point with band energies (24 atoms, 45 k-points, bands at 6 k-points): 29 s on 16 vCPUs (AMD EPYC).", "r²SCAN+SOC single point with band energies (24 atoms, 54 k-points, with a search for the band edges over many further k-points): 15 s on 16 vCPUs (AMD EPYC).", "Together these used 12 vCPU-minutes.", "Of these, the runs added for a study of the band edges with spin–orbit coupling (methods run: r²SCAN+SOC) used 4.0 vCPU-minutes.", "A calculation may also rest on runs that weren't added for it."]}}